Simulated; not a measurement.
{"step": "Ni(CH2CHCH2)(Cp)* + H* → Ni(CH2CHCH2)* + CpH*", "abbreviations": {"CpH": "cyclopentadiene, C5H6", "Cp": "cyclopentadienyl, C5H5"}, "face": "NiSi(010)", "about": "Part of a network of reactions for the thermal atomic layer deposition of NiSi on itself. The slab was cut from the crystal at rev-vdW-DF2's lattice (a = 5.156, b = 3.364, c = 5.600 Å), and is 6.7 Å thick, with its lowest 40% of atoms held and Ni and Si outermost. In rev-vdW-DF2 its surface energy is 16% above that of the lowest face that was tried, (111), at chemical potentials midway between those of the film's equilibria with its two neighbouring solids. In rev-vdW-DF2's tests of this slab with Cl, CO and an adatom, a finer k-mesh than the energies' moved an energy of adsorption by up to 0.01 eV (0.9%), a wider cell (where the site was the same) by 0.05 eV (3.9%), and more held layers by 0.03 eV (2.3%), where the percentages are of those energies' mean size. Large adsorbates in the wide cell also shift the top atoms sideways, by up to 0.5 Å, which those tests don't cover. ", "method": "Plane-wave PAW DFT in our DFT code. rev-vdW-DF2 made the structures and vibrations, from starts that learned potentials proposed, and r²SCAN+rVV10, optB88-vdW and RPBE are single points on those structures. optB88-vdW is close kin to rev-vdW-DF2, so their agreement shows little, and RPBE has no dispersion, so it binds large fragments too weakly. A star marks what is adsorbed. Each fragment is alone in its cell on a clean face, where a film that grows is crowded and rough. Energies are electronic, with no zero-point energy unless they say so. The slab is Ni40Si40, with its lowest 32 atoms held, in a cell of 1.16 nm² by 25 Å, with a dipole correction. Its k-mesh is 2×2 shifted for structures and 3×3 shifted for energies, which are extrapolated from a Gaussian smearing of 0.2 eV. Each energy had a search for lower electronic states. rev-vdW-DF2's also tested for a magnet, and the other methods have spin only where it found one. Wavenumbers are with the slab held still, so by the reduced mass the stretch of a bond to one of its atoms is too low, by up to about half where that atom is much the lighter. Reactants and products are each at their lowest found, and apart, from runs that aren't among those timed here. For a metal complex that any cycle doses, a whole silane, H2, O2, O3 and N2O, that is only among the forms in which it lands from the gas. Atoms count as bonded within 1.22 times the sum of their covalent radii plus 0.1 Å, and hollows of different stacking aren't told apart.", "search": "The learned potential PET-MAD began 64 scans, and refined the lowest. Another learned potential climbed from 32 copies of the lowest tops. A second search began from a low pose of Ni(CH2CHCH2)(Cp)* that DFT had relaxed. DFT tried 5 of the lowest paths, and a lower one may exist. Moves between sites and conformers are taken to be faster than the step. One calculator jumped between all these structures, which is the likely cause of any warning on its trajectory's energy.", "known_errors": ["Against 15 barriers of small molecules on Ru, Rh, Ir and NiAl, derived from measurements (three are those of functionals that match molecular beams, one of them RPBE), the mean absolute error was 0.41 eV (46% of the mean size) in rev-vdW-DF2, 0.50 (55%) in r²SCAN+rVV10, 0.35 (39%) in optB88-vdW and 0.16 (18%) in RPBE. On average rev-vdW-DF2 put the 7 from the gas 0.56 eV (77%) too low, the 5 splittings on the surface 0.29 eV (31%) too low and the 3 recombinations 0.28 eV (22%) too high. In rev-vdW-DF2, 29 differences between them of over 0.2 eV (0.87 on average) were 58% off, and 86% had the right sign. So rev-vdW-DF2 missed our pass mark (0.2 eV and 25%, with differences under 50% off and 85% right in sign). RPBE met it. Trends between faces are barely tested. No measured case had a halogen, a precursor or a large ligand, or was on Mo or a silicide.", "In all 26 whole reactions that were checked against tabulated enthalpies (of metal halides, carbonyls and RuO₄), all four methods put the way from the gaseous precursor to the film too far uphill, by a mean 1.6 to 1.9 eV a molecule (47% to 57% of the mean size). Their spread doesn't show this error, and how it's shared among the steps is unknown.", "A random 162 steps were searched again on PET-MAD alone, about three times as hard and from another seed. In rev-vdW-DF2 its top was over 0.1 eV lower (about 14% of a typical barrier) in 24, and that much higher in 11. Only 10 of the lower ones were converged saddles that lead to the products, and those were at most 0.5 eV lower.", "As a test of the program alone, VASP made r²SCAN+rVV10 single points on the same structures for 1099 steps of smaller fragments without spin. Its barriers differed from our DFT code's by a mean 0.004 eV (0.6% of their mean size), and by at most 0.03."], "outcome": "The top is a saddle that was converged on DFT's forces, with a negative curvature along its mode. DFT relaxations from its two sides gave the structures before and after it. Those could stop at 0.05 eV/Å, so either may be a shelf and no true minimum. It's the highest point of a path of several stages, not all of which DFT followed.", "top_above_the_reactants_eV": {"rev-vdW-DF2": 1.06, "r²SCAN+rVV10": 1.3, "optB88-vdW": 0.9, "RPBE": 0.72, "range": "0.58 eV, 58% of their mean size (0.40 eV without RPBE)"}, "reaction_energy_eV": {"rev-vdW-DF2": -1.82, "r²SCAN+rVV10": -1.93, "optB88-vdW": -1.8, "RPBE": -2.03, "range": "0.23 eV, 12% of their mean size (0.13 eV without RPBE)", "signs": "agree"}, "rates": {"about": "By transition-state theory, at kT/h over the highest in free energy of the top and the two sides, with no tunnelling, diffusion or count of equivalent paths. Where two fragments meet, a constant is per site, and is to be multiplied by both coverages. The adsorbate's atoms vibrate harmonically on a rigid slab, with imaginary modes and those under 50 cm⁻¹ raised to that, which understates the entropy of what is loosely bound.", "°C": [200, 300, 400], "forward": {"rev-vdW-DF2_zero_point_change_to_the_top_eV": 0.08, "rev-vdW-DF2_prefactor_over_the_top_at_300_°C_per_s": "1.5e+13", "log10_rate_constant_per_s": {"rev-vdW-DF2": [1.0, 3.1, 4.6], "r²SCAN+rVV10": [-1.6, 1.0, 2.8], "optB88-vdW": [2.7, 4.5, 5.8], "RPBE": [4.6, 6.1, 7.2], "range": [6.2, 5.1, 4.4], "range_without_RPBE": [4.3, 3.5, 3.0]}}, "backward": {"rev-vdW-DF2_zero_point_change_to_the_top_eV": -0.08, "rev-vdW-DF2_prefactor_over_the_top_at_300_°C_per_s": "5.1e+13", "log10_rate_constant_per_s": {"rev-vdW-DF2": [-16.2, -10.9, -7.2], "r²SCAN+rVV10": [-20.0, -14.0, -9.8], "optB88-vdW": [-14.3, -9.4, -5.9], "RPBE": [-14.9, -9.8, -6.3], "range": [5.7, 4.6, 3.9], "range_without_RPBE": [5.7, 4.6, 3.9]}}}, "in_rev-vdW-DF2": {"apart": {"Ni(CH2CHCH2)(Cp)*": "Ni to 1 Ni and 2 Si; C to 1 Si (×2); C to 1 Ni (×3)", "H*": "H to 1 Si", "Ni(CH2CHCH2)*": "Ni to 3 Ni and 3 Si; C to 1 Si", "CpH*": "C to 1 Si (×2); C to 1 Ni (×2)"}, "along_the_path": {"before": {"eV_against_the_top_on_the_structures_mesh": -0.88, "parting_Ni1–C18_Å": 2.03, "forming_C16–H20_Å": 1.1, "bonded": "Ni to 2 Ni and 2 Si; C to 1 Si (×3); C to 1 Ni (×3)"}, "top": {"eV_against_the_top_on_the_structures_mesh": 0.0, "parting_Ni1–C18_Å": 3.14, "forming_C16–H20_Å": 1.13, "bonded": "Ni to 1 Ni and 2 Si; C to 1 Si (×2); C to 1 Ni"}, "after": {"eV_against_the_top_on_the_structures_mesh": -0.78, "parting_Ni1–C18_Å": 3.92, "forming_C16–H20_Å": 1.1, "bonded": "Ni to 4 Ni and 3 Si; C to 1 Si (×2); C to 1 Ni; C to 2 Ni"}}, "at_the_top": {"bonds_to_the_slab_Å": {"Ni1–Si(s)": [2.24, 2.36], "Ni1–Ni(s)": [2.37], "C2–Si(s)": [1.97], "C12–Ni(s)": [2.08], "C14–Si(s)": [1.94]}, "own_bonds_Å": {"Ni1–C5": 2.02, "C2–C5": 1.49, "Ni1–C7": 2.17, "C5–C7": 1.39, "C10–C12": 1.47, "C12–C14": 1.54, "C14–C16": 1.54, "C10–C18": 1.35, "C16–C18": 1.5}, "bader_charge_e": -1.44, "bader_charges_e": {"Ni1": 0.01, "C2": -0.57, "C5": -0.1, "C7": -0.14, "C10": -0.03, "C12": -0.15, "C14": -0.6, "C16": 0.01, "C18": -0.07}, "work_function_eV": {"clean": 5.01, "with_it": 4.21}, "d_band_centre_of_the_bonded_atoms_when_clean_eV": -1.77, "largest_move_of_a_slab_atom_Å": 0.22, "wavenumbers_cm-1": "23i 73 78 105 120 143 166 180 191 212 245 281 294 365 404 415 497 541 680 685 693 719 766 821 850 861 876 901 904 912 931 1000 1015 1036 1047 1055 1086 1107 1138 1193 1221 1223 1249 1326 1369 1382 1414 1488 1534 2560 2887 2912 2922 2926 3005 3018 3029 3081 3102 3117", "structure_Å": "Ni1 0.00 0.00 1.31; C2 0.15 -2.62 1.99; H3 -0.50 -3.47 2.28; H4 1.20 -2.93 2.06; C5 -0.09 -1.38 2.79; H6 0.72 -1.03 3.43; C7 -1.34 -0.75 2.85; H8 -1.52 0.04 3.57; H9 -2.23 -1.24 2.44; C10 2.45 2.18 2.96; H11 3.46 1.90 3.28; C12 2.20 3.07 1.83; H13 2.78 4.01 1.88; C14 0.68 3.32 1.82; H15 0.48 4.35 2.16; C16 0.11 2.32 2.85; H17 -0.63 2.79 3.53; C18 1.31 1.76 3.55; H19 1.25 1.11 4.42; H20 -0.51 1.52 2.34; Si(s) 1.82 0.59 0.14; Si(s) -0.33 -2.04 0.18; Ni(s) -1.91 -0.25 -0.07; Ni(s) 3.18 2.39 0.13; Si(s) -0.22 3.23 0.10"}}, "run_times": ["a search for a fragment's poses with the learned potential PET-MAD (99 atoms): 1,119 s on 16 vCPUs (AMD EPYC).", "a search for a step's saddles with the learned potential PET-MAD, 2 runs (100 atoms): 3,694 to 4,234 s each on 16 vCPUs (AMD EPYC).", "rev-vdW-DF2 search for a saddle and its ends in our DFT code, with the learned potential PET-MAD choosing the steps, 2 runs (100 atoms): 1,880 to 6,285 s each on 16 vCPUs (AMD EPYC, Intel Xeon).", "rev-vdW-DF2 relaxation of a slab in our DFT code (80 atoms): 40 s on 16 vCPUs (Intel Xeon).", "rev-vdW-DF2 single point on a slab in our DFT code, with a search for lower electronic states, 3 runs (80 to 100 atoms): 38 to 545 s each on 16 vCPUs (AMD EPYC, Intel Xeon).", "r²SCAN+rVV10 single point on a slab in our DFT code, with a search for lower electronic states, 2 runs (80 to 100 atoms): 151 to 477 s each on 16 vCPUs (AMD EPYC, Intel Xeon).", "optB88-vdW single point on a slab in our DFT code, with a search for lower electronic states, 2 runs (80 to 100 atoms): 35 to 39 s each on 16 vCPUs (AMD EPYC).", "RPBE single point on a slab in our DFT code, with a search for lower electronic states, 2 runs (80 to 100 atoms): 28 to 107 s each on 16 vCPUs (AMD EPYC, Intel Xeon).", "searches for saddles and their ends with a learned potential, and not DFT (100 atoms): 54 s on one shared H100.", "rev-vdW-DF2 force constants of an adsorbate by finite differences in our DFT code, 4 runs (100 atoms): 564 to 1,273 s each on 16 vCPUs (AMD EPYC, Intel Xeon)."]}